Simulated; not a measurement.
{"formula": "Ti3Se4", "space_group": "C2/m", "property": "surface energy and work function", "of": {"face": "(1 1 0)", "termination": "Se, with Ti at 0.39 Å and Se at 0.87 Å beneath it as cut"}, "method": {"name": "r²SCAN on a slab", "program": "dft", "known_error": "In our r²SCAN tests on four faces of Fe and Ni, work functions were 0.25 to 1.0 eV too low, and Fe's mean surface energy matched measurement; other magnets' are untested."}, "notes": ["Those differ slightly, which adds to the error of any difference between the runs, and can by itself fail a check.", "The slab was started in the crystal's magnetic order, and no other was tried at the face.", "The surface stress is rough: in our test on one face of a metal, it went from 0.8 to 1.9 N/m with the mesh and the thickness.", "The moments are sizes, for each element's outermost atoms, however deep those lie. Each is within a sphere whose radius is about 0.4 of its atom's shortest bond, so a change in that bond at the face changes the value by that alone.", "The cut breaks 14.7 Ti–Se (2.55 to 2.67 Å) and 2.5 Ti–Ti (3.24 Å) bonds per nm², for the two new faces together.", "The slab is bare and stoichiometric. A learned potential (PET-OMat) chose its cut and starting positions, from which r²SCAN relaxed it. A reconstruction may have been missed, and no other thickness was tried.", "The remaining notes are on the crystal's structure and ground state.", "A real form can lie above another if it is made at high pressure or temperature. DFT can also misrank two forms, as r²SCAN puts rutile above anatase, and hcp Co above bcc.", "Without a U, r²SCAN can turn an insulating sulfide or selenide with moments into a metal, as r²SCAN did GaV₄S₈ in our tests, though most such metals had no gap in HSE06 either.", "r²SCAN can give a metal moments that are too large, or that the real one lacks, and can choose the wrong order."], "caution": "Some of these results are doubtful; see the notes after them.", "values": {"surface_energy_J_per_m2": 0.74, "work_function_eV": 4.65, "tensile_surface_stress_averaged_over_directions_N_per_m": 0.5, "outer_atoms_move_out_from_slab_middle_A": {"Se": 0.1}, "moment_within_spheres_of_topmost_atoms_μB": {"Ti": 0.38}, "their_moment_within_spheres_in_the_crystal_μB": {"Ti": 0.75}}, "structure": {"cell": {"a": 13.638, "b": 3.614, "c": 6.459, "beta": 117.57}, "sites": [["Ti", "2a", 0, 0, 0], ["Ti", "4i", 0.2523, 0, 0.2944], ["Se", "4i", 0.1133, 0, 0.4523], ["Se", "4i", 0.3656, 0, 0.0292]], "relaxed_in": "r²SCAN", "starting_structure": "a calculated one from the Materials Project", "slab": {"atoms": 56, "thickness_A": 13.9, "surface_cell": {"a": 7.12, "b": 11.5, "gamma": 84.4}}}, "ground_state": {"method": "r²SCAN", "program": "dft", "energy_above_hull_meV_per_atom": 10, "magnetic_order": "antiferromagnetic", "kind_of_order_is_decided_in_this_method": false}, "notes_on_the_results": {"notes": ["Another cut of this face, which the learned potential puts about as low or lower, wasn't calculated to the end or failed a check.", "The remaining notes are on the crystal's structure and ground state.", "The crystal lies 10 meV per atom above another structure of this formula, one from the Materials Project in space group P6_3/m.", "The magnetic order is undecided, since the lowest states are too close to rank with confidence."]}, "run_times": {"this_property": ["The learned potential PET-OMat, first guess at the structure, which DFT may not use (14 atoms): 7 s on 4 vCPUs (Intel Xeon).", "The learned potential PET-OMat, screening and relaxations of candidate slabs, 3 runs (at most 96 atoms): from 61 s (1 face) to 2.9 min (15 faces) on 16 vCPUs (AMD EPYC), summing to 5.1 min.", "r²SCAN relaxation in a fixed cell, 3 runs (spin-polarised, cell with vacuum): from 72 s (14 atoms, 60 k-points, 5 steps) to 3.9 min (56 atoms, 24 k-points, 6 steps) on 16 vCPUs (AMD EPYC), summing to 6.8 min.", "r²SCAN single point, 7 runs (spin-polarised): from 75 s (14 atoms, 760 k-points) to 8.0 min (56 atoms, 40 k-points, cell with vacuum) on 16 vCPUs (AMD EPYC), summing to 19 min.", "r²SCAN relaxation in a fixed cell (56 atoms, 24 k-points, spin-polarised, cell with vacuum, 9 steps): 3.4 h on 16 vCPUs (AMD EPYC).", "Together these used 62 vCPU-hours.", "These runs were for 4 cuts of its faces together."]}}